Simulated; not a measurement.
{"formula": "SeS2", "space_group": "P1", "property": "Seebeck coefficient against doping and temperature", "of": {"carriers": "holes"}, "method": {"name": "Boltzmann equation at a constant relaxation time, on HSE06's bands with spin–orbit coupling, as our own script fitted them to its levels and r²SCAN's", "program": "The DFT code and BoltzTraP2 26.3.1", "known_error": "In our only tests with gaps over 1 eV in r²SCAN, on three oxides and TiCoSb, whose gaps reach 2.2 eV, it fell short of all 14 measured coefficients, typically by a third."}, "notes": ["BoltzTraP2 interpolated the bands from 608 k-points that symmetry leaves distinct, and misses further points near the edges by about 1 meV.", "Each mass is that of one parabolic band with as many holes and the same conductivity or Seebeck coefficient.", "The values without an axis are for grains of all orientations side by side. In so low a symmetry the axes are the conductivity's principal ones, which are found anew at each doping and temperature.", "While one sign of carrier conducts, the coefficient depends on how the relaxation time changes with energy, and not on its length. The second set of values has scattering in proportion to the density of states, which in doped crystals missed measurements by more, nearly always falling short, and sometimes had the wrong sign.", "Doping only moves the Fermi level in the static crystal's bands, which is crude at 10²¹ per cm³. Phonon drag and polarons are left out, and whether the crystal can be so doped or so heated isn't calculated.", "The remaining notes are on the crystal's structure and ground state.", "The gap in r²SCAN+rVV10 is typically 20 to 30% too narrow, by our tests."], "caution": "Some of these results are doubtful; see the notes after them.", "values": {"net_doping_per_cm3": [1e+18, 1e+19, 1e+20, 1e+21], "seebeck_coefficient_microvolt_per_K": {"300 K": [617, 420, 229, 71], "600 K": [705, 507, 310, 132], "900 K": [755, 557, 360, 173]}, "seebeck_coefficient_with_scattering_by_density_of_states_microvolt_per_K": {"300 K": [542, 347, 173, 50], "600 K": [652, 454, 261, 91], "900 K": [704, 506, 310, 126]}, "seebeck_coefficient_by_axis_microvolt_per_K": {"best conducting": {"300 K": [616, 419, 229, 69], "600 K": [701, 503, 306, 123], "900 K": [746, 548, 350, 160]}, "second": {"300 K": [621, 424, 233, 77], "600 K": [716, 518, 322, 148], "900 K": [773, 575, 378, 192]}, "third": {"300 K": [612, 414, 222, 65], "600 K": [697, 499, 302, 128], "900 K": [752, 553, 357, 174]}}, "conductivity_over_relaxation_time_1e18_per_ohm_m_s": {"300 K": [0.017, 0.17, 1.7, 15], "600 K": [0.016, 0.16, 1.5, 14], "900 K": [0.014, 0.14, 1.4, 13]}, "conductivity_over_relaxation_time_by_axis_1e18_per_ohm_m_s": {"best conducting": {"300 K": [0.03, 0.3, 2.9, 26], "600 K": [0.026, 0.26, 2.6, 24], "900 K": [0.023, 0.23, 2.3, 21]}, "second": {"300 K": [0.015, 0.15, 1.4, 13], "600 K": [0.014, 0.14, 1.4, 13], "900 K": [0.013, 0.13, 1.3, 13]}, "third": {"300 K": [0.0078, 0.078, 0.75, 5.7], "600 K": [0.0066, 0.066, 0.65, 5.5], "900 K": [0.0058, 0.058, 0.58, 5.2]}}, "fermi_level_below_the_valence_band_top_eV": {"300 K": [-0.12, -0.05, 0.01, 0.13], "600 K": [-0.29, -0.17, -0.05, 0.11], "900 K": [-0.49, -0.31, -0.13, 0.08]}, "conductivity_mass_in_electron_masses": {"300 K": [1.6, 1.6, 1.7, 1.9], "600 K": [1.8, 1.8, 1.8, 2.0], "900 K": [2.0, 2.0, 2.0, 2.1]}, "seebeck_mass_in_electron_masses": {"300 K": [2.6, 2.6, 2.7, 2.4], "600 K": [2.6, 2.6, 2.6, 2.5], "900 K": [2.5, 2.5, 2.5, 2.5]}, "highest_power_factor_over_relaxation_time_1e10_W_per_m_K2_s": {"300 K": 11, "600 K": 25, "900 K": 39}, "doping_at_that_power_factor_per_cm3": {"300 K": 3e+20, "600 K": 8e+20, "900 K": 1e+21}, "seebeck_coefficient_at_that_power_factor_microvolt_per_K": {"300 K": 151, "600 K": 150, "900 K": 173}, "gap_of_these_bands_eV": 2.4}, "structure": {"cell": {"a": 4.532, "b": 6.285, "c": 6.257, "alpha": 78.89, "beta": 88.56, "gamma": 69.65}, "sites": [["Se", "1a", 0, 0, 0], ["Se", "1a", 0.0176, 0.0066, 0.3744], ["S", "1a", 0.1636, 0.3077, 0.3815], ["S", "1a", 0.5703, 0.2996, 0.8747], ["S", "1a", 0.7155, 0.5695, 0.7451], ["S", "1a", 0.752, 0.5701, 0.4123]], "relaxed_in": "r²SCAN+rVV10", "starting_structure": "a calculated one from the Alexandria database"}, "ground_state": {"method": "r²SCAN+rVV10", "program": "dft", "energy_above_hull_meV_per_atom": 45, "magnetic_order": "none"}, "notes_on_the_results": {"notes": ["The bands are r²SCAN's, corrected by a fit to HSE06's own levels at 67 k-points. Near the edges the fit misses a point that is left out of it by about 4 meV, on average.", "The bands have a gap of 2.40 eV, against a gap of 1.74 eV in r²SCAN with spin–orbit coupling.", "Within 0.3 eV of their top, the valence bands have maxima at a point near k = (0.44, 0.33, 0.03) (2 valleys, in one spin–orbit branch), at the zone-boundary point k = (0.5, 0.5, 0) (one valley, in one spin–orbit branch, 0.03 eV lower), at a point near k = (0.46, 0.07, −0.02) (2 valleys, in one spin–orbit branch, 0.19 eV lower) and at the zone-boundary point k = (0.5, 0.5, 0) (one valley, in one spin–orbit branch, 0.26 eV lower). Here k is in the reciprocal axes of the conventional cell. Valleys with a barrier of under 15 meV between them count as one. Where the coupling parts the spins, a valley that is named for a point may lie beside it.", "The highest power factor is sought among the dopings of 10¹⁷ to 10²¹ per cm³ that give the coefficient the carriers' own sign, and leave the Fermi level within 0.5 eV of the gap. At 900 K it is still rising at one of those limits."]}, "run_times": {"this_property": ["r²SCAN single point, 2 runs (6 atoms): 8 s (60 k-points) and 18 s (240 k-points) on 4 vCPUs (AMD EPYC).", "r²SCAN single point with band energies (6 atoms, 60 k-points, bands at 214 k-points): 9 s on 16 vCPUs (AMD EPYC).", "r²SCAN single point with band energies, 2 runs (6 atoms, 60 k-points): 6 s (bands at 15 k-points) and 12 s (bands at 75 k-points) on 4 vCPUs (AMD EPYC).", "r²SCAN+SOC single point with band energies, 7 runs (6 atoms, 60 k-points): from 9 s (bands at 19 k-points) to 27 s (bands at 152 k-points) on 16 vCPUs (AMD EPYC), summing to 2.2 min.", "Gaussian-process model of a hybrid's correction to the bands, 3 runs: 3 s each on 4 vCPUs (AMD EPYC), summing to 9 s.", "HSE06+SOC single point with band energies, 2 runs (6 atoms, 36 k-points, light settings): 81 s (bands at 20 k-points) and 93 s (bands at 28 k-points) on 16 vCPUs (AMD EPYC).", "BoltzTraP2, band interpolation and Boltzmann transport (6 atoms, 12 bands, 608 irreducible k-points): 12 s on 4 vCPUs (AMD EPYC).", "BoltzTraP2, band interpolation and search for valleys (6 atoms, 12 bands, 608 irreducible k-points): 8 s on 4 vCPUs (AMD EPYC).", "Together these used 88 vCPU-minutes."]}}